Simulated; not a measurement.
{"title": "Selective deposition: binding and first reactions of Ru(tmm)(CO)₃ [tricarbonyl(trimethylenemethane)ruthenium] on α-cristobalite SiO₂(101) with 4.9 NH₂ per nm²", "notation": "A star marks what is bound to the surface. ·H marks a molecule or ligand that has taken up a hydrogen. tmm is trimethylenemethane and CO is carbonyl.", "series": [{"series": "Selective deposition: Ru(tmm)(CO)₃ [tricarbonyl(trimethylenemethane)ruthenium] on each surface", "what_changes": "the surface"}, {"series": "Selective deposition: each precursor on α-cristobalite SiO₂(101) with 4.9 NH₂ per nm²", "what_changes": "the precursor"}], "method": {"slab": "The slab was cut from the bulk crystal, with two sheets of tetrahedra. Its lowest layers are held at the bulk's places, and their cut bonds are capped with H. Its top was annealed with the learned potential PET-MAD-S 1.6, and r²SCAN+rVV10 then chose among several forms. For this record DFT relaxed all but the 40 held atoms of the slab's 120 (Si₃₂N₈H₂₄O₅₆), in a periodic cell of 12.86 by 12.86 Å at 99° (1.63 nm²) that is 30 Å high.", "dft": "Plane-wave PAW DFT, with a cutoff of 540 eV (around which the plane waves fade out), the Γ point alone, Gaussian smearing of 0.01 eV and a dipole correction. Each gas is one molecule in a box, at the same cutoff. Structures were converged on r²SCAN+rVV10's own forces, to 0.03 eV/Å unless a doubt says otherwise, by our optimiser, in which a learned potential only chooses the next point. Each energy is then a single point with a search for lower electronic states, magnetic ones included. The values in HSE06-D3(BJ), optB88-vdW, rev-vdW-DF2 and ωB97M-V are such single points on r²SCAN+rVV10's structures, and not those methods' own minima or saddles.", "search_for_poses": "Poses of the whole molecule were proposed by the learned potential PET-MAD-S 1.6.0 and another learned potential, from 240 starts and by brief heating. DFT relaxed 7 of the lowest. The bound state is the lowest that stayed whole, of those and of the reactions' own starts, and a lower one may exist.", "search_for_reactions": "The sorts of reaction were chosen by rule, from the molecule's groups and the face's sites. Each was searched with the potential PET-MAD (PET-MAD-S 1.6, learned from r²SCAN without spin), with D3(BJ) added, from many docked starts at a few sites of each kind and from the lowest poses, by climbing from half-made bonds and by driving them. A second search with a learned potential proposed further paths. DFT followed the likeliest paths of the likeliest sorts, going by their tops and by how firmly their products are held. A product is its own path's, and a lower one may lie at another site. A saddle has a negative curvature in DFT, and was followed down on both sides. No barrier was searched for between the gas, the bound state and a path's own start. A lower path, or another reaction altogether, may exist.", "warnings": "The optimiser's points go through the program's interface for dynamics, which can warn of a trajectory's energy whenever the search jumps to an unrelated structure. A real change of electronic state at a given structure shows against its single point, and is then listed as a doubt.", "states": "All of these are r²SCAN+rVV10's, unless a key names another method. An atom's number is its place in the cell, and a bonded neighbour is any atom within about 1.3 times the sum of the covalent radii, which at a saddle can be a mere contact. Energies count from the surface before the step, with any arriving gas far away. An imaginary wavenumber is from DFT's curvature along a direction that the optimiser's model gave, so its size is a lower limit. A slab's gap and edges are those of the whole thin slab at its k-points, surface states and underside included, so they aren't the material's own. Where a molecule has no bound empty level, its LUMO is a state of its box. The dipole is the whole cell's, and is positive where its positive end is on top. Lists of vibrations hold the other atoms still, and so can give a smaller imaginary one. Positions are those of the molecule and the atoms that hold it, with the vacuum along +z."}, "known_errors": ["This method's transition states missed our check against measurements: r²SCAN+rVV10 put 18 of 19, mostly of small molecules on silicon and metals, lower against the gas than experiments do, and was off by 0.38 eV on average (76% of their mean size, or 3.7 decades in a rate at 250 °C), and rev-vdW-DF2 by 0.30 eV (59%). A second check judged r²SCAN+rVV10's mean errors by pass marks that we fixed beforehand. Its measurements are mostly of small molecules, and its desorptions mostly of weakly bound ones, near 200 K. The 55 free-energy barriers to desorption from metals were 22% off, mostly too high, which passes, but is no better than guessing one value for all (rev-vdW-DF2 was 30% off, mostly too low, and misses). Without Au and Ag r²SCAN+rVV10's error is 32%, which would miss. The 31 on bare oxides and graphite were 18% off, which passes (rev-vdW-DF2 was 29% off, and misses). The 20 prefactors of desorption were 1.5 decades off, mostly too high, which only just passes, but is no better than guessing one value for all. The 16 free-energy barriers to a first reaction on metals were 26% off, mostly too low, which misses (rev-vdW-DF2 was 26% off, mostly too low, and misses). The 14 free-energy barriers to a layer's decomposition on metals were 51% off, mostly too high, which misses, and is no better than guessing one value for all (rev-vdW-DF2 was 50% off, and misses). The worst was four times too high, in a perfect layer that left its fragments no free site, and 3 more layers gave no value. The 10 chances that a precursor reacts at a collision were 4.2 decades off, too high in 8, which misses, and is no better than guessing one value for all (rev-vdW-DF2 was 4.0 decades off, too high in 8, and misses). About half of those references are our estimates from the dose that saturates a face, whereas the calculation is for its best site. The 12 chances that H₂ or CH₄ reacts at a collision with a metal were 1.6 decades off, too high in 12, which passes (rev-vdW-DF2 was 1.0 decades off, too high in 10, and passes). The 43 full layers' densities were 27% off, which misses. On metals the outcome was right for 42 of 43 molecules that react on heating, and 18 of 27 that leave whole, which misses. Another 5 of its slowest cases hadn't ended. No rate was checked for a precursor of Mo, Ru or Hf, on a native oxide, or for any precursor on a layer.", "In r²SCAN+rVV10, 39 bound states moved by 0.02 eV on average (1% of the binding), and by 0.2 eV at most. The tops of 34 fastest reactions moved by 0.11 eV (11% of the barrier): four were lower by 0.1 to 0.5 eV, and three were higher, the worst by 0.8 and 1.2 eV. Once a slower reaction's top fell by 0.5 eV, which made it the fastest. Both searches share their potentials and their rules for sites, so they can miss the same path.", "Outside the rates, energies are electronic ones, extrapolated to no smearing, with no zero-point, thermal or entropy terms and no spin–orbit coupling. They hold for this slab and coverage, and the slab's size wasn't varied for this case.", "The face is one ideal slab, without steps, defects or impurities other than any that its description names, and it carries one such molecule in each cell.", "These are calculated steps on ideal slabs, and no forecast of whether or where a film grows, even where the methods agree. A rule that we built on such steps called 22 of 50 published cases of selective deposition rightly (44%), where always saying “no selectivity” gets 25.", "The aminated cristobalite slab isn't in its lowest form. The values here count from the slab as it was prepared, unless they say otherwise. We didn't test whether a state has taken a lower form."], "doubts": ["Some of these results are doubtful; see the notes after them."], "binding": {"value": {"quantity": "adsorption energy, which is negative where it binds. With its sign turned it's the barrier to desorption, if none lies in the way of adsorption", "eV": {"r²SCAN+rVV10": -0.57, "HSE06-D3(BJ)": -0.61, "optB88-vdW": -0.69, "rev-vdW-DF2": -0.47, "ωB97M-V": -0.6}, "agreement": "The slab's 5 methods with dispersion agree on the sign, and span 0.22 eV, or 39% of r²SCAN+rVV10's value."}, "relaxed_poses_above_the_lowest_in_r²SCAN+rVV10_eV": "0.00, 0.00, 0.00, 0.01, 0.01, 0.01, 0.48. These are the relaxations' own energies, before any search for a lower magnetic state.", "held_by": "no bond or hydrogen bond, going by distances", "shortest_distances_Å": {"its H to the face's O": 2.38}, "states": {"the surface alone": {"bonded_neighbours_Å": {"O87": "Si63 1.62, Si83 1.62", "H106": "N98 1.01"}, "bader_charges_e": {"O87": -1.69, "H106": 0.38}, "gap_eV": {"r²SCAN+rVV10": 5.43, "HSE06-D3(BJ)": 6.09}, "band_edges_from_the_vacuum_eV": {"r²SCAN+rVV10": {"highest_filled": -5.94, "lowest_empty": -0.5}, "HSE06-D3(BJ)": {"highest_filled": -6.7, "lowest_empty": -0.61}}, "dipole_e_Å": 1.29}, "the free molecule": {"bonded_neighbours_Å": {"Ru121": "C134 1.91, C132 1.91, C136 1.91, C123 2.08, C122 2.24, C125 2.24, C124 2.24", "C123": "C124 1.43, C125 1.43, C122 1.43, Ru121 2.08", "H126": "C122 1.08"}, "bader_charges_e": {"Ru121": 0.9, "C123": -0.07, "H126": 0.03}, "homo_lumo_gap_eV": {"r²SCAN+rVV10": 5.03, "HSE06-D3(BJ)": 5.85}}, "the bound molecule": {"bonded_neighbours_Å": {"O87": "Si63 1.62, Si83 1.63", "H106": "N98 1.01", "Ru121": "C136 1.91, C132 1.91, C134 1.92, C123 2.08, C125 2.24, C124 2.24, C122 2.26", "C123": "C122 1.43, C124 1.43, C125 1.43, Ru121 2.08", "H126": "C122 1.08"}, "bader_charges_e": {"O87": -1.68, "H106": 0.38, "Ru121": 0.89, "C123": -0.09, "H126": 0.08, "sum over the atoms from the gas": -0.01}, "gap_eV": {"r²SCAN+rVV10": 4.38, "HSE06-D3(BJ)": 5.57}, "dipole_e_Å": 1.08}}, "vibrations": {"method": "r²SCAN+rVV10, harmonic, with imaginary wavenumbers written as negative", "moving_atoms": "C7H6O3Ru", "zero_point_energy_less_the_reactants_eV": 0.02, "wavenumbers_per_cm": [3222, 3220, 3216, 3128, 3120, 3118, 2110, 2047, 2039, 1507, 1493, 1490, 1371, 1365, 1048, 1047, 993, 972, 938, 921, 905, 836, 828, 799, 773, 568, 556, 552, 486, 482, 474, 471, 466, 439, 436, 433, 394, 358, 343, 120, 111, 101, 90, 83, 75, 54, 36, 35, 31, 23, 13]}, "positions_Å": "Si63 11.13 10.85 11.87; Si83 8.83 9.09 12.79; O87 10.13 10.05 12.87; N98 14.41 11.27 13.93; H106 14.08 10.74 14.73; Ru121 10.20 10.94 17.08; C122 11.57 9.60 15.89; C123 12.21 10.64 16.63; C124 12.17 10.48 18.05; C125 11.96 11.96 16.15; H126 11.45 9.70 14.81; H127 11.62 8.58 16.26; H128 12.55 11.29 18.67; H129 12.24 9.49 18.47; H130 12.34 12.80 16.73; H131 11.86 12.13 15.08; C132 9.18 9.55 17.91; O133 8.59 8.70 18.39; C134 8.93 11.42 15.73; O135 8.18 11.79 14.95; C136 9.71 12.34 18.28; O137 9.45 13.20 18.99"}, "reactions": [{"sort": "loss of its CO to the gas", "equation": "Ru(tmm)(CO)₃ → Ru(tmm)(CO)₂* + CO", "reacting_bonds": {"where_the_path's_search_began": "at an NH₂ bonded to one Si", "bonds_to_form": ["Ru121–N111"], "bonds_to_break": ["Ru121–C132"]}, "outcome": "One saddle was found on the path. Another proposed path has a saddle 0.38 eV lower in r²SCAN+rVV10, but was passed over, as its product was poorer or its other stages higher or not found.", "values": [{"quantity": "barrier, from the bound molecule to the highest saddle", "eV": {"r²SCAN+rVV10": 1.6, "HSE06-D3(BJ)": 1.64, "optB88-vdW": 1.48, "rev-vdW-DF2": 1.57, "ωB97M-V": 1.53}, "agreement": "The slab's 5 methods with dispersion span 0.16 eV, or 10% of r²SCAN+rVV10's value."}, {"quantity": "energy of the highest saddle, from the reactants apart", "eV": {"r²SCAN+rVV10": 1.03, "HSE06-D3(BJ)": 1.03, "optB88-vdW": 0.79, "rev-vdW-DF2": 1.1, "ωB97M-V": 0.93}, "agreement": "The slab's 5 methods with dispersion agree on the sign, and span 0.31 eV, or 30% of r²SCAN+rVV10's value."}, {"quantity": "reaction energy with all the products on the surface, from the reactants apart", "eV": {"r²SCAN+rVV10": 0.32, "HSE06-D3(BJ)": 0.24, "optB88-vdW": 0.14, "rev-vdW-DF2": 0.46, "ωB97M-V": 0.05}, "agreement": "The slab's 5 methods with dispersion agree on the sign, and span 0.41 eV, or 128% of r²SCAN+rVV10's value."}, {"quantity": "reaction energy with the by-product in the gas, from the reactants apart", "eV": {"r²SCAN+rVV10": 0.48, "HSE06-D3(BJ)": 0.35, "optB88-vdW": 0.31, "rev-vdW-DF2": 0.53, "ωB97M-V": 0.22}, "agreement": "The slab's 5 methods with dispersion agree on the sign, and span 0.31 eV, or 65% of r²SCAN+rVV10's value."}, {"quantity": "desorption energy of the by-product, which includes the surface's relaxation afterwards, with no barrier searched for", "eV": {"r²SCAN+rVV10": 0.16, "HSE06-D3(BJ)": 0.11, "optB88-vdW": 0.17, "rev-vdW-DF2": 0.07, "ωB97M-V": 0.17}, "agreement": "The slab's 5 methods with dispersion agree on the sign, and span 0.10 eV, or 62% of r²SCAN+rVV10's value."}], "states": [{"state": "the path's start", "is": "a minimum", "energy_eV": -0.57, "lengths_Å": {"Ru121–N111": 4.07, "Ru121–C132": 1.92}, "bonded_neighbours_Å": {"N111": "H119 1.01, H115 1.01, Si83 1.70", "Ru121": "C134 1.91, C136 1.91, C132 1.92, C123 2.08, C122 2.24, C125 2.24, C124 2.26", "C132": "O133 1.14, Ru121 1.92"}, "bader_charges_e": {"N111": -1.6, "Ru121": 0.89, "C132": 1.01, "sum over the atoms from the gas": 0.0}, "gap_eV": {"r²SCAN+rVV10": 4.39, "HSE06-D3(BJ)": 5.55}, "dipole_e_Å": 1.09}, {"state": "the saddle", "is": "a saddle", "energy_eV": 1.03, "lengths_Å": {"Ru121–N111": 2.81, "Ru121–C132": 2.6}, "angles_deg": {"C132–Ru121–N111": 70}, "imaginary_wavenumber_per_cm": 137, "bonded_neighbours_Å": {"N111": "H119 1.01, H115 1.02, Si83 1.72", "Ru121": "C134 1.88, C136 1.88, C123 2.07, C125 2.14, C122 2.29, C124 2.29", "C132": "O133 1.14"}, "bader_charges_e": {"N111": -1.56, "Ru121": 0.89, "C132": 1.12}, "gap_eV": {"r²SCAN+rVV10": 2.79, "HSE06-D3(BJ)": 3.69}, "dipole_e_Å": 0.6}, {"state": "the path's end", "is": "a minimum", "energy_eV": 0.32, "lengths_Å": {"Ru121–N111": 2.3, "Ru121–C132": 3.69}, "bonded_neighbours_Å": {"N111": "H115 1.02, H119 1.03, Si83 1.75, Ru121 2.30", "Ru121": "C136 1.87, C134 1.88, C123 2.07, C125 2.18, C124 2.27, C122 2.28, N111 2.30", "C132": "O133 1.13"}, "bader_charges_e": {"N111": -1.53, "Ru121": 0.91, "C132": 1.2}, "gap_eV": {"r²SCAN+rVV10": 3.9, "HSE06-D3(BJ)": 4.93}, "dipole_e_Å": 0.39}, {"state": "the surface after the step", "is": "a minimum", "lengths_Å": {"Ru121–N111": 2.26}, "bonded_neighbours_Å": {"N111": "H115 1.03, H119 1.03, Si83 1.74, Ru121 2.26", "Ru121": "C136 1.87, C134 1.88, C123 2.07, C125 2.18, C124 2.26, C122 2.26, N111 2.26"}, "bader_charges_e": {"N111": -1.55, "Ru121": 0.91}, "gap_eV": {"r²SCAN+rVV10": 4.26, "HSE06-D3(BJ)": 5.06}, "band_edges_from_the_vacuum_eV": {"r²SCAN+rVV10": {"highest_filled": -5.73, "lowest_empty": -1.47}, "HSE06-D3(BJ)": {"highest_filled": -6.26, "lowest_empty": -1.2}}, "dipole_e_Å": 0.33}, {"state": "the leaving gas", "is": "a molecule of CO", "bonded_neighbours_Å": {"C132": "O133 1.13"}, "bader_charges_e": {"C132": 1.21}, "homo_lumo_gap_eV": {"r²SCAN+rVV10": 7.82, "HSE06-D3(BJ)": 9.19}}], "vibrations_at_its_top": {"method": "r²SCAN+rVV10, harmonic, with imaginary wavenumbers written as negative", "moving_atoms": "C7H8NO3Ru", "zero_point_energy_less_the_reactants_eV": -0.03, "wavenumbers_per_cm": [3559, 3443, 3224, 3214, 3204, 3126, 3116, 3113, 2074, 2033, 1989, 1578, 1503, 1497, 1484, 1379, 1358, 1052, 1043, 1007, 970, 952, 931, 895, 856, 848, 803, 775, 747, 706, 666, 592, 565, 525, 506, 489, 480, 462, 438, 436, 415, 333, 293, 285, 266, 227, 194, 130, 121, 115, 94, 82, 79, 64, 58, 50, 33, 28, 20, -150]}, "positions_Å": {"the saddle": "Si83 8.84 9.11 12.78; N111 8.62 8.40 14.32; H115 7.64 8.22 14.54; H119 9.17 7.57 14.49; Ru121 9.78 9.63 16.57; C122 11.28 11.24 15.95; C123 11.81 10.00 16.40; C124 11.68 8.87 15.54; C125 11.53 9.71 17.79; H126 11.30 12.09 16.63; H127 11.28 11.47 14.89; H128 12.00 7.90 15.90; H129 11.67 9.01 14.47; H130 11.84 8.75 18.19; H131 11.54 10.53 18.49; C132 8.46 11.38 15.17; O133 8.23 12.48 15.35; C134 8.74 10.58 17.81; O135 8.23 11.16 18.66; C136 9.18 7.95 17.15; O137 8.90 6.90 17.54", "the surface after the step": "Si83 8.81 9.04 12.72; N111 8.48 8.20 14.21; H115 7.47 8.23 14.35; H119 8.69 7.20 14.09; Ru121 9.43 8.65 16.21; C122 10.02 10.81 15.90; C123 11.02 9.95 16.44; C124 11.57 8.96 15.56; C125 10.73 9.46 17.76; H126 9.52 11.50 16.58; H127 10.08 11.10 14.86; H128 12.28 8.25 15.98; H129 11.68 9.18 14.51; H130 11.40 8.73 18.21; H131 10.24 10.12 18.46; C134 7.78 8.98 17.04; O135 6.79 9.22 17.59; C136 9.57 6.85 16.70; O137 9.74 5.76 17.06"}}, {"sort": "addition of the face's N–H to its tmm ligand and its Ru", "equation": "N–H* + Ru(tmm)(CO)₃ → N–Ru(CO)₃(tmm·H)*", "reacting_bonds": {"where_the_path's_search_began": "at an NH₂ bonded to one Si, with that group's own hydrogen", "bonds_to_form": ["H120–C122", "Ru121–N112"], "bonds_to_break": ["N112–H120"], "bonds_free_to_break_or_stay": ["Ru121–C122"]}, "outcome": "Two saddles were found on the path. Another proposed path has a saddle 0.17 eV lower in r²SCAN+rVV10, but was passed over, as its product was poorer or its other stages higher or not found. DFT relaxed another start to a lower form of the product than the path's end, and that gives the reaction energy. No way to it was joined.", "values": [{"quantity": "barrier, from the bound molecule to the highest saddle", "eV": {"r²SCAN+rVV10": 1.11, "HSE06-D3(BJ)": 1.21, "optB88-vdW": 1.04, "rev-vdW-DF2": 1.11, "ωB97M-V": 1.33}, "agreement": "The slab's 5 methods with dispersion span 0.29 eV, or 26% of r²SCAN+rVV10's value."}, {"quantity": "energy of the highest saddle, from the reactants apart", "eV": {"r²SCAN+rVV10": 0.54, "HSE06-D3(BJ)": 0.6, "optB88-vdW": 0.35, "rev-vdW-DF2": 0.64, "ωB97M-V": 0.73}, "agreement": "The slab's 5 methods with dispersion agree on the sign, and span 0.38 eV, or 70% of r²SCAN+rVV10's value."}, {"quantity": "reaction energy with all the products on the surface, from the reactants apart", "eV": {"r²SCAN+rVV10": -0.37, "HSE06-D3(BJ)": -0.37, "optB88-vdW": -0.51, "rev-vdW-DF2": -0.24, "ωB97M-V": -0.43}, "agreement": "The slab's 5 methods with dispersion agree on the sign, and span 0.27 eV, or 73% of r²SCAN+rVV10's value."}], "states": [{"state": "saddle 1", "is": "a saddle", "energy_eV": 0.54, "lengths_Å": {"H120–C122": 2.19, "Ru121–N112": 2.9, "N112–H120": 1.02, "Ru121–C122": 3.19}, "angles_deg": {"N112–H120–C122": 144, "Ru121–C122–H120": 59, "H120–N112–Ru121": 72, "C122–Ru121–N112": 60}, "imaginary_wavenumber_per_cm": 95, "bonded_neighbours_Å": {"N112": "H120 1.02, H116 1.02, Si84 1.73", "H120": "N112 1.02", "Ru121": "C136 1.82, C132 1.93, C134 1.94, C124 2.18, C125 2.19, C123 2.32", "C122": "H127 1.08, H126 1.08, C123 1.37"}, "bader_charges_e": {"N112": -1.55, "H120": 0.4, "Ru121": 0.94, "C122": -0.11, "sum over the atoms from the gas": -0.06}, "gap_eV": {"r²SCAN+rVV10": 2.36, "HSE06-D3(BJ)": 3.04}, "dipole_e_Å": 0.76}, {"state": "the products together on the surface", "bonded_neighbours_Å": {"N112": "H116 1.02, Si84 1.68, Ru121 2.13", "H120": "C122 1.09", "Ru121": "C136 1.89, C134 1.91, C132 1.93, C124 2.26, C125 2.27, C123 2.28, N112 2.13", "C122": "H127 1.09, H120 1.09, H126 1.09, C123 1.50"}, "bader_charges_e": {"N112": -1.68, "H120": 0.01, "Ru121": 1.06, "C122": 0.04}, "gap_eV": {"r²SCAN+rVV10": 3.24, "HSE06-D3(BJ)": 4.27}, "dipole_e_Å": 1.38}]}], "rates": {"about": "Rates are by transition-state theory, from each named method's energies on r²SCAN+rVV10's structures, with a value for each temperature. The spread is the range of the methods' logarithms. rev-vdW-DF2 and optB88-vdW are close kin, so their agreement shows little. Gases are ideal, with their translation, rigid rotation, symmetry number and spin. Calculated vibrations are r²SCAN+rVV10's harmonic ones, of the whole molecule and of the surface's light atoms that it engages. A small imaginary one counts as real, and any under 50 cm⁻¹ is raised to that. Every site is taken to cover 0.2 nm², to match the calculated one, to ignore its neighbours and to trap each molecule that strikes it while it's empty. Desorption follows from that by detailed balance. “At once” marks a constant over kT/h, about 10¹³ s⁻¹, where this theory fails and no spread is given. A reaction's rate is how fast an unreacted site is converted for good, if that were its only reaction. A product can fall back until its by-product leaves, or until a further step uses it up, which is assumed to take a second. Only the time that a site spends unreacted is counted, so a rate can exceed that step's. The rate includes the wait for a molecule, so it can't exceed the collisions, and methods that all reach that limit may still differ on the barrier. Tunnelling, other conformers and a weakly bound molecule's free gliding are left out, so the spread isn't the whole error. These are single steps on an ideal face, and not rates of growth.", "celsius": [150, 250, 350, 450], "gas_pressure_Pa": 10, "log10_collisions_with_a_site_per_second": [4.2, 4.2, 4.1, 4.1], "the_whole_molecule": {"vibrations": "calculated", "entropy_of_adsorption_J_per_mol_K_at_250_C_and_1_bar": -172, "desorption": {"log10_prefactor_per_second_at_250_C": 16.9, "arrhenius_activation_energy_eV_at_250_C": {"r²SCAN+rVV10": 0.46, "optB88-vdW": 0.57, "HSE06-D3(BJ)": 0.5, "ωB97M-V": 0.48}, "log10_rate_constant_per_second": {"r²SCAN+rVV10": [11.4, 12.5, "at once", "at once"], "rev-vdW-DF2": [12.7, "at once", "at once", "at once"], "optB88-vdW": [10.1, 11.4, 12.3, 12.9], "HSE06-D3(BJ)": [11.0, 12.1, 12.9, "at once"], "ωB97M-V": [11.1, 12.3, 13.0, "at once"], "spread": [2.6, null, null, null]}}, "log10_share_of_sites_taken_if_it_did_not_react": {"r²SCAN+rVV10": [-7.2, -8.3, -9.1, -9.6], "rev-vdW-DF2": [-8.4, -9.3, -9.9, -10.3], "optB88-vdW": [-5.8, -7.2, -8.1, -8.8], "HSE06-D3(BJ)": [-6.8, -8.0, -8.8, -9.3], "ωB97M-V": [-6.9, -8.1, -8.9, -9.4], "spread": [2.6, 2.1, 1.8, 1.5]}}, "reactions": [{"equation": "Ru(tmm)(CO)₃ → Ru(tmm)(CO)₂* + CO", "vibrations": "calculated", "over_its_transition_state_from_the_bound_molecule": {"log10_prefactor_per_second_at_250_C": 13.0, "arrhenius_activation_energy_eV_at_250_C": {"r²SCAN+rVV10": 1.58, "rev-vdW-DF2": 1.55, "optB88-vdW": 1.46, "HSE06-D3(BJ)": 1.62, "ωB97M-V": 1.51}, "log10_rate_constant_per_second": {"r²SCAN+rVV10": [-5.7, -2.2, 0.3, 2.0], "rev-vdW-DF2": [-5.4, -1.9, 0.5, 2.2], "optB88-vdW": [-4.4, -1.0, 1.2, 2.8], "HSE06-D3(BJ)": [-6.2, -2.5, 0.0, 1.8], "ωB97M-V": [-4.9, -1.5, 0.8, 2.5], "spread": [1.8, 1.5, 1.2, 1.0]}}, "log10_reverse_rate_constant_per_second": {"r²SCAN+rVV10": [4.2, 5.8, 6.8, 7.6], "rev-vdW-DF2": [5.0, 6.4, 7.4, 8.1], "optB88-vdW": [4.9, 6.3, 7.3, 8.0], "HSE06-D3(BJ)": [3.2, 4.9, 6.1, 7.0], "ωB97M-V": [2.1, 4.0, 5.4, 6.4], "spread": [2.9, 2.4, 2.0, 1.7]}, "desorption_of_its_by_product": "at once", "log10_chance_that_a_colliding_molecule_reacts_before_it_leaves": {"r²SCAN+rVV10": [-17.2, -14.7, -12.9, -11.6], "rev-vdW-DF2": [-18.1, -15.4, -13.5, -12.2], "optB88-vdW": [-14.4, -12.4, -11.1, -10.0], "HSE06-D3(BJ)": [-17.2, -14.7, -12.9, -11.7], "ωB97M-V": [-16.1, -13.8, -12.2, -11.0], "spread": [3.7, 3.0, 2.4, 2.2]}, "log10_rate_per_site_per_second_if_it_were_the_only_reaction": {"r²SCAN+rVV10": [-13.0, -10.5, -8.8, -7.5], "rev-vdW-DF2": [-13.9, -11.2, -9.4, -8.1], "optB88-vdW": [-10.2, -8.3, -6.9, -5.9], "HSE06-D3(BJ)": [-13.0, -10.5, -8.8, -7.5], "ωB97M-V": [-11.8, -9.6, -8.0, -6.9], "spread": [3.7, 2.9, 2.5, 2.2]}}, {"equation": "N–H* + Ru(tmm)(CO)₃ → N–Ru(CO)₃(tmm·H)*", "note": "By r²SCAN+rVV10 at 150 °C its product mostly falls back, so its rate rests on the assumed further step, and would be higher if that is quicker.", "vibrations": "calculated", "over_its_transition_state_from_the_bound_molecule": {"log10_prefactor_per_second_at_250_C": 12.3, "arrhenius_activation_energy_eV_at_250_C": {"r²SCAN+rVV10": 1.08, "rev-vdW-DF2": 1.08, "optB88-vdW": 1.01, "HSE06-D3(BJ)": 1.18, "ωB97M-V": 1.3}, "log10_rate_constant_per_second": {"r²SCAN+rVV10": [-0.5, 1.9, 3.6, 4.8], "rev-vdW-DF2": [-0.5, 1.9, 3.6, 4.8], "optB88-vdW": [0.3, 2.6, 4.2, 5.3], "HSE06-D3(BJ)": [-1.7, 1.0, 2.8, 4.1], "ωB97M-V": [-3.2, -0.2, 1.8, 3.3], "spread": [3.5, 2.8, 2.4, 2.0]}}, "log10_reverse_rate_constant_per_second": {"r²SCAN+rVV10": [2.8, 4.8, 6.2, 7.2], "rev-vdW-DF2": [3.1, 5.1, 6.4, 7.4], "optB88-vdW": [3.4, 5.3, 6.6, 7.6], "HSE06-D3(BJ)": [2.2, 4.3, 5.8, 6.8], "ωB97M-V": [-0.2, 2.4, 4.1, 5.4], "spread": [3.6, 2.9, 2.5, 2.2]}, "log10_rate_of_first_reaching_its_product_per_site_per_second": {"r²SCAN+rVV10": [-7.8, -6.4, -5.5, -4.8], "rev-vdW-DF2": [-9.0, -7.4, -6.3, -5.5], "optB88-vdW": [-5.5, -4.6, -3.9, -3.5], "HSE06-D3(BJ)": [-8.5, -7.0, -6.0, -5.2], "ωB97M-V": [-10.1, -8.3, -7.0, -6.1], "spread": [4.6, 3.7, 3.1, 2.6]}, "log10_rate_per_site_per_second_if_it_were_the_only_reaction": {"r²SCAN+rVV10": [-10.6, -11.2, -11.7, -12.0], "rev-vdW-DF2": [-12.1, -12.5, -12.7, -12.9], "optB88-vdW": [-8.9, -9.9, -10.6, -11.0], "HSE06-D3(BJ)": [-10.7, -11.3, -11.7, -12.0], "ωB97M-V": [-10.3, -10.7, -11.2, -11.6], "spread": [3.2, 2.6, 2.1, 1.9]}}]}, "notes_on_the_results": {"doubts": ["Its top sheet keeps the crystal's tilts. In r²SCAN+rVV10 another pattern of tilts is lower, by 9 meV for each NH₂."]}, "run_times": ["placing of the adsorbate's starts, by geometry alone: 4 s on 4 vCPUs (Intel Xeon).", "relaxations with a learned potential, and not DFT, 2 runs (137 atoms): 2 to 60 s each on one shared H100.", "anneals by molecular dynamics, and relaxations with a learned potential, and not DFT, 4 runs (135 to 137 atoms): 45 to 68 s each on one shared H100.", "search for poses with the learned potential PET-MAD-S 1.6.0 and D3 (137 atoms): 1,925 s on 16 vCPUs (AMD EPYC).", "r²SCAN+rVV10 relaxation, with the learned potential PET-MAD choosing the steps, 15 runs (120 to 137 atoms): 40 to 364 s each on 16 vCPUs (AMD EPYC, Intel Xeon).", "r²SCAN+rVV10 single point, with a search for lower electronic states, 23 runs (120 to 137 atoms): 54 to 438 s each on 16 vCPUs (AMD EPYC, Intel Xeon).", "r²SCAN+rVV10 relaxation of a molecule in the DFT code, with the learned potential PET-MAD choosing the steps, 2 runs (2 to 17 atoms): 22 to 42 s each on 8 vCPUs (AMD EPYC).", "r²SCAN+rVV10 single point of a molecule in the DFT code, with a search for lower electronic states, 2 runs (2 to 17 atoms): 22 to 45 s each on 8 vCPUs (AMD EPYC).", "search for the step's paths with the learned potential PET-MAD and D3(BJ), 2 runs (137 atoms): 4,602 to 5,872 s each on 16 vCPUs (AMD EPYC).", "first guesses at the step's saddles with the learned potential PET-MAD and D3(BJ), 2 runs (137 atoms): 627 to 768 s each on 16 vCPUs (AMD EPYC).", "searches for saddles and their ends with a learned potential, and not DFT, 6 runs (137 atoms): 23 to 539 s each on one shared H100.", "turning groups about their bonds, with no energies, 2 runs: 3 to 4 s each on 4 vCPUs (AMD EPYC).", "checks of the proposed structures with the learned potential PET-MAD and D3(BJ), 2 runs (137 atoms): 303 to 413 s each on 8 vCPUs (AMD EPYC).", "r²SCAN+rVV10 search for saddles and their ends in the DFT code, with the learned potential PET-MAD choosing the steps, 3 runs (137 atoms): 840 to 5,956 s each on 32 vCPUs (AMD EPYC, Intel Xeon).", "rev-vdW-DF2 single point of a molecule in the DFT code, with a search for lower electronic states, 2 runs (2 to 17 atoms): 36 to 37 s each on 8 vCPUs (AMD EPYC, Intel Xeon).", "optB88-vdW single point of a molecule in the DFT code, with a search for lower electronic states, 2 runs (2 to 17 atoms): 33 to 38 s each on 8 vCPUs (AMD EPYC, Intel Xeon).", "HSE06-D3(BJ) single point of a molecule in the DFT code, with a search for lower electronic states (17 atoms): 16 s on one H200.", "ωB97M-V single point of a molecule in the DFT code, with a search for lower electronic states (17 atoms): 24 s on one H200.", "rev-vdW-DF2 single point, with a search for lower electronic states, 3 runs (120 to 137 atoms): 40 to 187 s each on 16 vCPUs (AMD EPYC, Intel Xeon).", "optB88-vdW single point, with a search for lower electronic states, 3 runs (120 to 137 atoms): 49 to 146 s each on 16 vCPUs (AMD EPYC, Intel Xeon).", "HSE06-D3(BJ) single point, with a search for lower electronic states, 3 runs (120 to 137 atoms): 200 to 555 s each on 16 vCPUs (AMD EPYC, Intel Xeon).", "ωB97M-V single point, with a search for lower electronic states, 3 runs (120 to 137 atoms): 594 to 2,749 s each on 16 vCPUs (AMD EPYC, Intel Xeon).", "rev-vdW-DF2 single points on 4 structures in the DFT code, with a search for lower electronic states, 3 runs (137 atoms): 257 to 516 s each on 16 vCPUs (AMD EPYC, Intel Xeon).", "optB88-vdW single points on 4 structures in the DFT code, with a search for lower electronic states, 3 runs (137 atoms): 488 to 604 s each on 16 vCPUs (Intel Xeon).", "HSE06-D3(BJ) single points on 4 structures in the DFT code, with a search for lower electronic states, 3 runs (137 atoms): 893 to 1,817 s each on 16 vCPUs (AMD EPYC, Intel Xeon).", "a run of the DFT code that needed more memory, 3 runs (135 to 137 atoms): 1,147 to 2,873 s each on 16 vCPUs (AMD EPYC, Intel Xeon).", "ωB97M-V single points on 4 structures in the DFT code, with a search for lower electronic states, 3 runs (137 atoms): 2,017 to 5,136 s each on 32 vCPUs (AMD EPYC, Intel Xeon).", "HSE06-D3(BJ) single point of a molecule in the DFT code, with a search for lower electronic states (2 atoms): 15 s on 8 vCPUs (AMD EPYC).", "ωB97M-V single point of a molecule in the DFT code, with a search for lower electronic states (2 atoms): 35 s on 8 vCPUs (AMD EPYC).", "r²SCAN+rVV10 force constants by finite differences in the DFT code, 14 runs (120 to 137 atoms): 464 to 2,475 s each on 16 vCPUs (AMD EPYC, Intel Xeon).", "r²SCAN+rVV10 force constants by finite differences in the DFT code, 2 runs (2 to 17 atoms): 115 to 810 s each on 8 vCPUs (AMD EPYC, Intel Xeon)."]}